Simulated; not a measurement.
{"formula": "Hf2RhIrBi2", "space_group": "Pm", "property": "Bader charges", "method": {"name": "r²SCAN, with Bader's analysis of the density", "program": "our DFT code", "known_error": "In our tests on over 100 crystals, our DFT code's and VASP's mean charges of an element differed by 0.01 e in the median, and by about 0.3 e at most, in perchlorates, where our DFT code's match a calculation with all the electrons."}, "notes": ["Sites are numbered by element in the order of the structure's list, and are given only where an element's atoms differ by 0.05 e or more.", "A Bader charge is not an oxidation state: in a salt it's usually smaller, and in an alloy it also counts how the atoms share the space.", "Our own script averages the atoms' charges, and gives any maximum of the density on a bond between two like atoms of a non-metal or metalloid to those atoms.", "The values leave out spin–orbit coupling.", "The remaining notes are on the crystal's structure and ground state.", "The ground state's band edges weren't searched for again with spin–orbit coupling, so its gap with that may be too wide. The ground state's two gaps alone don't show whether spin–orbit coupling has inverted the bands.", "Without spin–orbit coupling, the gap in r²SCAN of a compound of Pb, Bi or Po can be far wider than the real one, as it is in PbTe and Bi₂Te₃."], "structure": {"cell": {"a": 7.838, "b": 4.524, "c": 15.002, "beta": 100.01}, "sites": [["Hf", "1a", 0, 0, 0], ["Hf", "1a", 0.2493, 0, 0.7494], ["Hf", "1a", 0.498, 0, 0.4985], ["Hf", "1a", 0.7487, 0, 0.2492], ["Hf", "1b", 0.2466, 0.5, 0.2482], ["Hf", "1b", 0.4956, 0.5, 0.9982], ["Hf", "1b", 0.7458, 0.5, 0.7485], ["Hf", "1b", 0.9968, 0.5, 0.4984], ["Rh", "1a", 0.4352, 0, 0.3105], ["Rh", "1a", 0.6852, 0, 0.0618], ["Rh", "1a", 0.9348, 0, 0.8116], ["Rh", "1b", 0.9346, 0.5, 0.3106], ["Ir", "1a", 0.1852, 0, 0.5613], ["Ir", "1b", 0.1856, 0.5, 0.0617], ["Ir", "1b", 0.4354, 0.5, 0.8114], ["Ir", "1b", 0.6849, 0.5, 0.5614], ["Bi", "1a", 0.1224, 0, 0.3722], ["Bi", "1a", 0.3764, 0, 0.1248], ["Bi", "1a", 0.6266, 0, 0.8756], ["Bi", "1a", 0.8735, 0, 0.6254], ["Bi", "1b", 0.1188, 0.5, 0.8727], ["Bi", "1b", 0.3718, 0.5, 0.6234], ["Bi", "1b", 0.6217, 0.5, 0.3721], ["Bi", "1b", 0.8694, 0.5, 0.1239]], "relaxed_in": "r²SCAN", "starting_structure": "a calculated one from the Open Quantum Materials Database"}, "values": {"mean_charges_e": {"Hf": 1.7, "Rh": -1.39, "Ir": -1.76, "Bi": -0.12}, "charges_of_unlike_sites_e": {"Hf1": 1.7, "Hf2": 1.71, "Hf3": 1.72, "Hf4": 1.66, "Hf5": 1.68, "Hf6": 1.7, "Hf7": 1.69, "Hf8": 1.72, "Bi1": -0.21, "Bi2": -0.11, "Bi3": -0.12, "Bi4": -0.04, "Bi5": -0.13, "Bi6": 0.04, "Bi7": -0.21, "Bi8": -0.19}, "mean_basin_volumes_Å3": {"Hf": 15.3, "Rh": 22.6, "Ir": 25.7, "Bi": 26.1}}, "ground_state": {"method": "r²SCAN", "program": "our DFT code", "energy_above_hull_meV_per_atom": 0, "magnetic_order": "none"}, "run_times": {"this_property": ["Our DFT code, r²SCAN single point with Bader charges (24 atoms, 64 k-points): 60 s on 16 vCPUs (AMD EPYC)."]}}